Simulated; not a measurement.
{"formula": "ZrGeTe4", "space_group": "Cmc2_1", "property": "second-order optical susceptibility", "method": {"name": "r²SCAN perturbation theory to third order, for the electrons at low frequency with the ions held, on the structure from r²SCAN+rVV10", "program": "The DFT code, with our own scripts for the figures over directions", "known_error": "The error of these figures isn't known, since our tests against measurement counted no such run."}, "notes": ["The response has local fields but no excitons, and keeps r²SCAN's own gap, which is about 0.6 eV on its k-mesh, though a mesh can miss the band edges.", "The values leave out spin–orbit coupling."], "caution": "Some of these results are doubtful; see the notes after them.", "structure": {"cell": {"a": 4.007, "b": 16.194, "c": 11.078}, "sites": [["Zr", "4a", 0, 0.1529, 0], ["Ge", "4a", 0, 0.2716, 0.1911], ["Te", "4a", 0, 0.1208, 0.7264], ["Te", "4a", 0, 0.2217, 0.4233], ["Te", "4a", 0, 0.3994, 0.6859], ["Te", "4a", 0, 0.4815, 0.4698]], "relaxed_in": "r²SCAN+rVV10", "starting_structure": "a measured one from the Crystallography Open Database"}, "values": {"powder_d_pm_per_V": null, "largest_d_with_pump_and_harmonic_polarised_alike_pm_per_V": null}, "ground_state": {"method": "r²SCAN+rVV10", "program": "dft", "energy_above_hull_meV_per_atom": 0, "magnetic_order": "none"}, "notes_on_the_results": {"notes": ["This run failed a check, so its figures are only in these notes, as calculated, and aren't given as values. In r²SCAN+rVV10 the least direct gap is only 0.55 eV, under our limit of 0.7 eV, below which a response of third order depends strongly on the gap, and may not be converged.", "d = χ⁽²⁾/2 in pm/V, with x, y and z along a, b and c: d₃₃ = −682, d₃₁ = −199, d₃₂ = −161, and symmetry gives the rest.", "Kurtz and Perry's root mean square over orientations, as for a powder, is 382 pm/V. With the pump and its harmonic polarised alike, d reaches 682 pm/V, along c.", "The electrons' refractive index at low frequency is 3.863 for light polarised along a, 3.160 along b and 3.946 along c. Miller's ratio, the powder's d over the cube of the mean susceptibility of 12.5, is 0.196 pm/V. The run bounds its own numerical error at 0.16 pm/V in an entry of d.", "The remaining notes are on the crystal's structure and ground state.", "In r²SCAN+rVV10, a gap as narrow as this crystal's is often half the real one, or less."]}, "run_times": {"this_property": ["r²SCAN DFPT Raman tensors and χ⁽²⁾ with their ground state (12 atoms, 24 k-points, 192-point k-mesh for the density and further k-points of its own for the field's response): 40 min on 16 vCPUs (AMD EPYC)."]}}